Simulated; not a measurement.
{"formula": "AuCrF6", "space_group": "R-3", "property": "phonon spectrum", "method": {"name": "harmonic phonons by finite displacements in r²SCAN+U", "program": "The DFT code for the forces and phonopy 4.13 for the interpolation, with our own scripts for the force constants and sums", "known_error": "In our tests of r²SCAN on magnetic insulators, mostly with a U, the highest optical frequency at Γ, without any longitudinal shift, was typically 1% from the measured one and at worst 35% (17 crystals), and the entropy, which lacks the spins' part, up to 22% too low (4)."}, "notes": ["The force constants are from frozen waves at 4 distinct wavevectors, on a superlattice that is at least 9 Å across.", "The LO–TO splitting is from Born charges and ε∞ found by perturbation theory with PBEsol+U, on the crystal as relaxed in PBEsol+U, with a U of 2.5 eV on Au and 2.8 eV on Cr, so the longitudinal modes and the highest frequency are less sure than the rest.", "The optical frequencies at Γ are without the shift of the longitudinal modes.", "On a superlattice under 10 Å across the displacements may be off by 5% or more, since it has few of the long waves on which they rest.", "The sums over the modes are given whether or not the crystal survives to each temperature, and leave out anharmonicity, thermal expansion and the spins' part.", "The forces are those of its calculated ferrimagnetic order at 0 K.", "An instability between the calculated wavevectors could be missed, as could a weak one to a uniform strain.", "The Debye temperature is that of a Debye spectrum with the same mean frequency, and can lie far from the usual one, which rests on the sound waves.", "The dispersion's lines are in the reciprocal axes of the conventional cell, and run from Γ up to the wave that doubles the primitive cell. A point with * is interpolated, which is least sure for the lowest branches, and can make a real mode imaginary. At ζ = 0 the longitudinal modes have their shift for that direction. On a superlattice under 10 Å across, a low mode with * can be off by half or more, as one was in our test of HfVGe.", "Wavevectors q are in the reciprocal axes of the conventional cell.", "The values leave out spin–orbit coupling.", "The remaining notes are on the crystal's structure and ground state.", "r²SCAN+U can choose the wrong magnetic order, or give one to a crystal that really has none."], "caution": "The crystal's structure or ground state is in some doubt; see the notes after the results.", "values": {"has_imaginary_modes": false, "highest_frequency_cm-1": 544, "optical_frequencies_at_gamma_cm-1": [149, 149, 151, 151, 154, 210, 210, 237, 268, 287, 304, 304, 366, 392, 392, 431, 431, 484, 504, 507, 507], "highest_longitudinal_frequency_at_gamma_cm-1": 544, "frequencies_at_zone_boundary_cm-1": {"q = (0, 1/2, 1)": [64, 66, 85, 107, 131, 157, 162, 175, 190, 214, 230, 251, 277, 300, 315, 361, 398, 412, 431, 455, 478, 507, 512, 520], "q = (1/2, 0, 1/2)": [77, 92, 108, 109, 132, 138, 148, 177, 183, 210, 235, 263, 292, 296, 335, 340, 354, 375, 478, 478, 479, 496, 522, 535], "q = (0, 0, 3/2)": [88, 88, 106, 116, 116, 152, 165, 165, 195, 195, 220, 256, 320, 336, 336, 336, 336, 348, 479, 479, 491, 491, 520, 533]}, "dispersion_cm-1": {"(ζ, 0, 0)": {"ζ = 0": [0, 0, 0, 149, 149, 151, 154, 158, 210, 215, 237, 268, 287, 304, 304, 366, 392, 393, 431, 431, 484, 504, 507, 544], "ζ = 3/8*": [55, 77, 91, 120, 127, 152, 159, 172, 192, 205, 237, 263, 274, 317, 320, 339, 373, 381, 458, 468, 487, 507, 512, 534], "ζ = 3/4*": [56, 84, 101, 123, 143, 147, 150, 160, 198, 210, 217, 265, 282, 318, 333, 343, 350, 393, 448, 477, 490, 510, 516, 523], "ζ = 9/8*": [60, 73, 94, 127, 136, 147, 160, 163, 198, 205, 222, 261, 297, 310, 334, 342, 362, 374, 454, 472, 494, 507, 509, 530], "ζ = 3/2": [64, 66, 85, 107, 131, 157, 162, 175, 190, 214, 230, 251, 277, 300, 315, 361, 398, 412, 431, 455, 478, 507, 512, 520]}, "(ζ, ζ, 0)": {"ζ = 0": [0, 0, 0, 149, 149, 151, 154, 158, 210, 215, 237, 268, 287, 304, 304, 366, 392, 393, 431, 431, 484, 504, 507, 544], "ζ = 1/6*": [36, 67, 79, 122, 140, 145, 165, 173, 197, 200, 241, 265, 279, 303, 324, 347, 369, 390, 447, 461, 493, 503, 512, 536], "ζ = 1/4*": [54, 82, 98, 116, 135, 146, 154, 167, 199, 207, 235, 265, 272, 303, 331, 341, 365, 391, 453, 476, 481, 511, 515, 528], "ζ = 1/3*": [69, 81, 87, 123, 131, 145, 155, 161, 201, 216, 224, 260, 274, 305, 321, 344, 381, 395, 458, 460, 492, 502, 516, 525], "ζ = 1/2": [64, 66, 85, 107, 131, 157, 162, 175, 190, 214, 230, 251, 277, 300, 315, 361, 398, 412, 431, 455, 478, 507, 512, 520]}, "(0, 0, ζ)": {"ζ = 0": [0, 0, 0, 149, 149, 151, 151, 167, 210, 210, 237, 268, 287, 304, 304, 367, 392, 392, 431, 431, 484, 507, 507, 536], "ζ = 3/8*": [28, 28, 37, 145, 145, 153, 153, 165, 209, 209, 234, 267, 291, 306, 306, 365, 384, 384, 439, 439, 489, 506, 506, 536], "ζ = 3/4*": [54, 54, 70, 137, 137, 156, 156, 162, 204, 204, 228, 263, 301, 312, 312, 359, 369, 369, 454, 454, 501, 503, 503, 537], "ζ = 9/8*": [77, 77, 95, 125, 125, 156, 162, 162, 198, 198, 222, 258, 313, 323, 323, 352, 352, 352, 469, 469, 497, 497, 513, 535], "ζ = 3/2": [88, 88, 106, 116, 116, 152, 165, 165, 195, 195, 220, 256, 320, 336, 336, 336, 336, 348, 479, 479, 491, 491, 520, 533]}}, "density_of_states": {"bin_width_cm-1": 40, "percent_of_modes": [1, 7, 7, 15, 7, 10, 7, 7, 8, 7, 1, 8, 13, 4]}, "mean_frequency_cm-1": 284, "mean_frequency_by_element_cm-1": {"Au": 131, "Cr": 335, "F": 301}, "debye_temperature_of_the_mean_frequency_K": 545, "widest_gap_cm-1": 19, "branch_groups": [{"branches": 11, "range_cm-1": [0, 242], "kinetic_energy_percent": {"F": 66, "Au": 24}}, {"branches": 7, "range_cm-1": [251, 412], "kinetic_energy_percent": {"F": 86}}, {"branches": 6, "range_cm-1": [431, 544], "kinetic_energy_percent": {"F": 79, "Cr": 20}}], "zero_point_energy_meV_per_atom": 52.8, "vibrational_free_energy_meV_per_atom": {"50 K": 53, "100 K": 50, "200 K": 39, "298 K": 18, "600 K": -83, "1000 K": -275}, "vibrational_entropy_J_per_K_mol_atoms": {"50 K": 1.9, "100 K": 6.6, "200 K": 16.1, "298 K": 23.7, "600 K": 39.5, "1000 K": 51.9}, "isochoric_heat_capacity_J_per_K_mol_atoms": {"50 K": 4.0, "100 K": 9.9, "200 K": 17.5, "298 K": 20.8, "600 K": 23.8, "1000 K": 24.5}, "isochoric_specific_heat_at_298_K_J_per_g_K": 0.459, "mean_on_site_force_constant_N_per_m": {"Au": 311, "Cr": 424, "F": 123}, "rms_displacement_along_one_axis_at_298_K_Å": {"Au": 0.079, "Cr": 0.078, "F": 0.111}, "rms_displacement_along_one_axis_at_0_K_Å": {"Au": 0.031, "Cr": 0.038, "F": 0.063}, "rms_displacement_by_axis_at_298_K_Å": {"Au": {"c": 0.077, "perpendicular to c": 0.08}, "Cr": {"c": 0.074, "perpendicular to c": 0.08}, "F": {"c": 0.119, "perpendicular to c": 0.107}}}, "structure": {"cell": {"a": 4.986, "c": 13.943}, "sites": [["Cr", "3a", 0, 0, 0], ["Au", "3b", 0, 0, 0.5], ["F", "18f", 0.0271, 0.3546, 0.745]], "relaxed_in": "r²SCAN+U (U = 1 eV on Cr)", "starting_structure": "a guess, made by putting other elements into a structure that a learned potential had relaxed, and scaling its cell"}, "ground_state": {"method": "r²SCAN+U", "program": "dft", "energy_above_hull_meV_per_atom": 80, "magnetic_order": "ferrimagnetic"}, "notes_on_the_results": {"notes": ["The zone's boundary is listed only where a wave doubles the cell. The softest mode there has 66% of its kinetic energy on Au, 22% on F and 13% on Cr, and moves the atoms mostly perpendicular to c.", "The remaining notes are on the crystal's structure and ground state.", "The crystal has moments on Au, which has no U, and in our tests on such compounds the gap in r²SCAN+U was typically a third of HSE06's."]}, "run_times": {"this_property": ["r²SCAN+U single point, 43 runs (spin-polarised): from 10 s (8 atoms, 288 k-points) to 34 s (16 atoms, 144 k-points) on 16 vCPUs (AMD EPYC), summing to 17 min.", "PBEsol+U single point, 3 runs (8 atoms, spin-polarised): from 6 s (98 k-points) to 17 s (8×8×8 k-mesh) on 4 vCPUs (AMD EPYC), summing to 38 s.", "PBEsol+U relaxation (8 atoms, 6×6×6 k-mesh, spin-polarised, 8 steps): 19 s on 4 vCPUs (AMD EPYC).", "PBEsol+U single point with band energies (8 atoms, 432 k-points, bands at 248 k-points, spin-polarised): 10 s on 16 vCPUs (AMD EPYC).", "PBEsol+U single point with band energies (8 atoms, 432 k-points, bands at 53 k-points, spin-polarised): 18 s on 4 vCPUs (AMD EPYC).", "PBEsol+U DFPT permittivity and Born charges with their ground state (8 atoms, 6×6×6 k-mesh, further k-points of its own for the field's response, spin-polarised): 32 s on 16 vCPUs (AMD EPYC).", "phonopy, phonon spectrum and thermal properties from given force constants (8 atoms): 4 s on 4 vCPUs (AMD EPYC).", "phonopy, phonon density of states from given force constants (8 atoms): 3 s on 4 vCPUs (AMD EPYC).", "phonopy, phonon dispersion from given force constants (8 atoms): 2 s on 4 vCPUs (AMD EPYC).", "Together these used 4.9 vCPU-hours."]}}